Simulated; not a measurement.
{"series": "Responses to fields and strains: Fluorite oxides with 1 Lu on cation sites and 1 Ta on cation sites, in a cell of 32 formula units, stress-free", "what_changes": "the host", "about": "These values are gathered from the members' own records, and the series may have further members that aren't given here. A pair of members is compared in the methods that have both. The methods disagree on it if two put it in opposite orders, each by more than any stated margin, and it's otherwise too close to tell if one is within that margin. Signs are counted likewise. A percentage is null where the mean size is within the margin. Agreement between methods doesn't show that they're right.", "quantities": [{"quantity": "the polar phase's mean static permittivity", "methods_and_checks": ["DFT, for one domain at 0 K, from structures that the learned potential PET-MAD proposed. Each functional has its own relaxations. Against measurements, the static permittivity of stress-free cells in r²SCAN+rVV10 had errors of −31 to +145% (8 values) in HfO2 and its alloys and −11 to +27% (6 values) in ZrO2 and its alloys."], "members": [{"member": "Hf0.5Zr0.5O2", "r²SCAN+rVV10": 23.0, "r²SCAN": 23.8, "PBEsol": 24.4, "LDA": 22.8, "HSE06": 22.9}, {"member": "HfO2", "r²SCAN+rVV10": 21.2, "r²SCAN": 21.9, "PBEsol": 22.5, "LDA": 21.3, "HSE06": 21.1}, {"member": "ZrO2", "r²SCAN+rVV10": 25.0, "r²SCAN": 25.9, "PBEsol": 26.4, "LDA": 24.5, "HSE06": 24.9}], "agreement": {"margin": 0.2, "all methods": {"on_each_member's_sign": {"agree": 3, "disagree": 0}, "on_each_pair's_order": {"agree": 3, "disagree": 0}}, "r²SCAN against r²SCAN+rVV10": {"on_each_member's_sign": {"agree": 3, "disagree": 0}, "on_each_pair's_order": {"agree": 3, "disagree": 0}, "mean_difference": 0.8, "mean_absolute_difference_as_percent_of_the_mean_size": 3.5, "mean_absolute_difference_in_changes_between_members_as_percent_of_their_mean_size": 5.3}, "PBEsol against r²SCAN+rVV10": {"on_each_member's_sign": {"agree": 3, "disagree": 0}, "on_each_pair's_order": {"agree": 3, "disagree": 0}, "mean_difference": 1.37, "mean_absolute_difference_as_percent_of_the_mean_size": 5.9, "mean_absolute_difference_in_changes_between_members_as_percent_of_their_mean_size": 2.6}, "LDA against r²SCAN+rVV10": {"on_each_member's_sign": {"agree": 3, "disagree": 0}, "on_each_pair's_order": {"agree": 3, "disagree": 0}, "mean_difference": -0.2, "mean_absolute_difference_as_percent_of_the_mean_size": 1.2, "mean_absolute_difference_in_changes_between_members_as_percent_of_their_mean_size": 15.8}, "HSE06 against r²SCAN+rVV10": {"on_each_member's_sign": {"agree": 3, "disagree": 0}, "on_each_pair's_order": {"agree": 3, "disagree": 0}, "mean_difference": -0.1, "mean_absolute_difference_as_percent_of_the_mean_size": 0.4, "mean_absolute_difference_in_changes_between_members_as_percent_of_their_mean_size": 0.0}}}, {"quantity": "the polar phase's e33, in C/m²", "methods_and_checks": ["DFT, for one domain at 0 K, from structures that the learned potential PET-MAD proposed. Each functional has its own relaxations. Signs are for an axis along the polarisation, as counted from the fluorite structure. This quantity wasn't checked against measurements in HfO2 or ZrO2."], "members": [{"member": "Hf0.5Zr0.5O2", "r²SCAN+rVV10": -1.52, "r²SCAN": -1.39, "PBEsol": -1.43, "LDA": -1.6, "HSE06": -1.36}, {"member": "HfO2", "r²SCAN+rVV10": -1.4, "r²SCAN": -1.28, "PBEsol": -1.33, "LDA": -1.46, "HSE06": -1.3}, {"member": "ZrO2", "r²SCAN+rVV10": -1.65, "r²SCAN": -1.49, "PBEsol": -1.54, "LDA": -1.75, "HSE06": -1.42}], "agreement": {"margin": 0.015, "all methods": {"on_each_member's_sign": {"agree": 3, "disagree": 0}, "on_each_pair's_order": {"agree": 3, "disagree": 0}}, "r²SCAN against r²SCAN+rVV10": {"on_each_member's_sign": {"agree": 3, "disagree": 0}, "on_each_pair's_order": {"agree": 3, "disagree": 0}, "mean_difference": 0.137, "mean_absolute_difference_as_percent_of_the_mean_size": 9.0, "mean_absolute_difference_in_changes_between_members_as_percent_of_their_mean_size": 16.0}, "PBEsol against r²SCAN+rVV10": {"on_each_member's_sign": {"agree": 3, "disagree": 0}, "on_each_pair's_order": {"agree": 3, "disagree": 0}, "mean_difference": 0.09, "mean_absolute_difference_as_percent_of_the_mean_size": 5.9, "mean_absolute_difference_in_changes_between_members_as_percent_of_their_mean_size": 16.0}, "LDA against r²SCAN+rVV10": {"on_each_member's_sign": {"agree": 3, "disagree": 0}, "on_each_pair's_order": {"agree": 3, "disagree": 0}, "mean_difference": -0.08, "mean_absolute_difference_as_percent_of_the_mean_size": 5.3, "mean_absolute_difference_in_changes_between_members_as_percent_of_their_mean_size": 16.0}, "HSE06 against r²SCAN+rVV10": {"on_each_member's_sign": {"agree": 3, "disagree": 0}, "on_each_pair's_order": {"agree": 3, "disagree": 0}, "mean_difference": 0.163, "mean_absolute_difference_as_percent_of_the_mean_size": 10.7, "mean_absolute_difference_in_changes_between_members_as_percent_of_their_mean_size": 52.0}}}, {"quantity": "the polar phase's d33 with its plane clamped, in pm/V", "methods_and_checks": ["DFT, for one domain at 0 K, from structures that the learned potential PET-MAD proposed. Each functional has its own relaxations. Signs are for an axis along the polarisation, as counted from the fluorite structure. This quantity wasn't checked against measurements in HfO2 or ZrO2."], "members": [{"member": "Hf0.5Zr0.5O2", "r²SCAN+rVV10": -3.94, "r²SCAN": -3.56, "PBEsol": -3.86, "LDA": -4.18, "HSE06": -3.4}, {"member": "HfO2", "r²SCAN+rVV10": -3.47, "r²SCAN": -3.16, "PBEsol": -3.45, "LDA": -3.66, "HSE06": -3.18}, {"member": "ZrO2", "r²SCAN+rVV10": -4.45, "r²SCAN": -3.95, "PBEsol": -4.28, "LDA": -4.73, "HSE06": -3.62}], "agreement": {"margin": 0.05, "all methods": {"on_each_member's_sign": {"agree": 3, "disagree": 0}, "on_each_pair's_order": {"agree": 3, "disagree": 0}}, "r²SCAN against r²SCAN+rVV10": {"on_each_member's_sign": {"agree": 3, "disagree": 0}, "on_each_pair's_order": {"agree": 3, "disagree": 0}, "mean_difference": 0.397, "mean_absolute_difference_as_percent_of_the_mean_size": 10.0, "mean_absolute_difference_in_changes_between_members_as_percent_of_their_mean_size": 19.4}, "PBEsol against r²SCAN+rVV10": {"on_each_member's_sign": {"agree": 3, "disagree": 0}, "on_each_pair's_order": {"agree": 3, "disagree": 0}, "mean_difference": 0.09, "mean_absolute_difference_as_percent_of_the_mean_size": 2.3, "mean_absolute_difference_in_changes_between_members_as_percent_of_their_mean_size": 15.3}, "LDA against r²SCAN+rVV10": {"on_each_member's_sign": {"agree": 3, "disagree": 0}, "on_each_pair's_order": {"agree": 3, "disagree": 0}, "mean_difference": -0.237, "mean_absolute_difference_as_percent_of_the_mean_size": 6.0, "mean_absolute_difference_in_changes_between_members_as_percent_of_their_mean_size": 9.2}, "HSE06 against r²SCAN+rVV10": {"on_each_member's_sign": {"agree": 3, "disagree": 0}, "on_each_pair's_order": {"agree": 3, "disagree": 0}, "mean_difference": 0.553, "mean_absolute_difference_as_percent_of_the_mean_size": 14.0, "mean_absolute_difference_in_changes_between_members_as_percent_of_their_mean_size": 55.1}}}, {"quantity": "the tetragonal phase's mean static permittivity", "methods_and_checks": ["DFT, for one domain at 0 K, from structures that the learned potential PET-MAD proposed. Each functional has its own relaxations. Against measurements, the static permittivity of stress-free cells in r²SCAN+rVV10 had errors of −31 to +145% (8 values) in HfO2 and its alloys and −11 to +27% (6 values) in ZrO2 and its alloys."], "members": [{"member": "Hf0.5Zr0.5O2", "r²SCAN+rVV10": 84.3, "r²SCAN": 93.8, "PBEsol": 83.4, "LDA": 51.5, "HSE06": 71.4}, {"member": "HfO2", "note": "In r²SCAN and HSE06 the tetragonal cell has distorted with the cell's own period, and only 23% of the Hf and Zr that could have eight bonds keep them. That can halve its permittivity. The other methods are in a less distorted form. In r²SCAN+rVV10 the tetragonal cell would deform if it were wholly free, so its permittivity is only that of a held cell. The other methods weren't tested for that.", "PBEsol": 90.0, "LDA": 62.7, "HSE06": 32.0}, {"member": "ZrO2", "r²SCAN+rVV10": 56.5, "r²SCAN": 74.7, "PBEsol": 59.5, "LDA": 42.3, "HSE06": 87.7}]}, {"quantity": "the monoclinic phase's mean static permittivity", "methods_and_checks": ["DFT, for one domain at 0 K, from structures that the learned potential PET-MAD proposed. Each functional has its own relaxations. Against measurements, the static permittivity of stress-free cells in r²SCAN+rVV10 had errors of −31 to +145% (8 values) in HfO2 and its alloys and −11 to +27% (6 values) in ZrO2 and its alloys."], "members": [{"member": "Hf0.5Zr0.5O2", "r²SCAN+rVV10": 18.7, "r²SCAN": 19.0, "PBEsol": 19.6, "LDA": 18.6, "HSE06": 18.2}, {"member": "HfO2", "r²SCAN+rVV10": 17.5, "r²SCAN": 17.9, "PBEsol": 18.4, "LDA": 17.6, "HSE06": 17.2}, {"member": "ZrO2", "r²SCAN+rVV10": 19.9, "r²SCAN": 20.2, "PBEsol": 20.7, "LDA": 19.6, "HSE06": 19.4}], "agreement": {"margin": 0.2, "all methods": {"on_each_member's_sign": {"agree": 3, "disagree": 0}, "on_each_pair's_order": {"agree": 3, "disagree": 0}}, "r²SCAN against r²SCAN+rVV10": {"on_each_member's_sign": {"agree": 3, "disagree": 0}, "on_each_pair's_order": {"agree": 3, "disagree": 0}, "mean_difference": 0.333, "mean_absolute_difference_as_percent_of_the_mean_size": 1.8, "mean_absolute_difference_in_changes_between_members_as_percent_of_their_mean_size": 4.2}, "PBEsol against r²SCAN+rVV10": {"on_each_member's_sign": {"agree": 3, "disagree": 0}, "on_each_pair's_order": {"agree": 3, "disagree": 0}, "mean_difference": 0.867, "mean_absolute_difference_as_percent_of_the_mean_size": 4.6, "mean_absolute_difference_in_changes_between_members_as_percent_of_their_mean_size": 4.2}, "LDA against r²SCAN+rVV10": {"on_each_member's_sign": {"agree": 3, "disagree": 0}, "on_each_pair's_order": {"agree": 3, "disagree": 0}, "mean_difference": -0.1, "mean_absolute_difference_as_percent_of_the_mean_size": 0.9, "mean_absolute_difference_in_changes_between_members_as_percent_of_their_mean_size": 16.7}, "HSE06 against r²SCAN+rVV10": {"on_each_member's_sign": {"agree": 3, "disagree": 0}, "on_each_pair's_order": {"agree": 3, "disagree": 0}, "mean_difference": -0.433, "mean_absolute_difference_as_percent_of_the_mean_size": 2.3, "mean_absolute_difference_in_changes_between_members_as_percent_of_their_mean_size": 8.3}}}]}